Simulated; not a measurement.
{"material": "amorphous GeO₂", "defect": "Mo in place of Ge", "method": "These results are calculated by density functional theory, in the hybrid HSE06 unless a key names another functional. The film is modelled by 6 periodic cells, with no surface, which were chosen from 11 for a low energy and a wide gap. First the learned potential PET-MAD-S 1.6 quenched them from the melt at about 60 K/ps, with springs to keep hot anions from pairing. r²SCAN then aged each by keeping whichever of over 100 local disturbances lowered it, and r²SCAN+rVV10 relaxed it to zero stress. Plain r²SCAN then relaxed its atoms once more. Each site is a random Ge atom of a cell. The film only relaxes about the defect, and isn't melted or annealed with it, so an impurity that was there during growth may be bonded otherwise. Our plane-wave PAW DFT code relaxed each charge at fixed volume and spin, first in r²SCAN (500 eV) from distorted starts and from the neighbouring charges' structures, and then in HSE06 (450 eV) from the best of those, at the k-point (¼, ¼, ¼), with Γ too for the band edges. Spin–orbit coupling and zero-point motion are left out. Charged cells have Kumagai and Oba's correction, and vertical levels that of Gake et al., both in our own code, with the film's dielectric constants from perturbation theory in r²SCAN, at Γ in one to three of its cells.", "known_error": "In our tests, mostly on vacancies, H and main-group guests in oxides and nitrides, a site's thermodynamic level in HSE06 moved by 0.05 eV in VASP at the same structures (root mean square), by 0.2 in a cell four times as large, and by 0.2 with 60% more starts, which moved a mean of six sites by 0.1. Most hardly moved, and a few by 1 eV or more. Those starts moved HSE06's vertical levels by 0.4 eV, and formation energies in both HSE06 and r²SCAN by 0.2, apart from two sites in Si₃N₄. Where we compared them, HSE06's gaps of such cells lay from about 1.5 eV under measured ones (SiO₂ and AlN) to about 1 over (Nb₂O₅), so whether a level near an edge is in a real film's gap isn't settled.", "check_against_measurements": "In HSE06, eleven vertical levels in amorphous oxides were 0.9 eV from measured absorption, photoemission and detrapping energies (root mean square), which misses our bar of 0.6, though an absorption also has the attraction that these leave out. The error in a change was 1.2 eV, against 2.1 for predicting none. HSE06's thermodynamic levels in two silicate glasses failed against redox potentials in melts: under 80% of pairs were in order, and changes were worse than predicting none. A melt compensates each charge and these cells don't, and the errors follow the defect's charge, by about 1 eV for each unit.", "definitions": "A level is the Fermi level at which two relaxed charges are equal in energy, whatever barrier lies between them. A vertical level keeps the atoms of its first charge, and has no attraction between electron and hole. Each method's edges are its own highest filled and lowest empty levels of the same cell with nothing added. They can be tail states, and they and the film's own traps can lie on the miscoordinated atoms that a fast quench leaves. U is the level at which a charge gains an electron less that at which it loses one. It is given only at sites where every carrier is on or beside the defect, and the spin on the Mo changes in both steps with no bond between anions made or broken, so its mean needn't be the difference of the mean levels. A carrier counts as spread if under about half of it lies in a sphere of 15 atoms' volume. So small a cell can't hold a shallow, hydrogen-like state. A state with no unpaired electron is spin-restricted. Each method has its own state of each charge, which is the lowest that it found, except that one with a spread carrier has to be 0.7 eV lower to count, and one with a carrier trapped elsewhere 0.5 eV. Charges that weren't tried can be lower, as the film itself can trap further carriers. A bond is any contact within 0.45 Å of the covalent radii's sum that no third atom bridges at over 80°. Formation energies have the Fermi level at the method's own valence edge, and exchange atoms with bcc Mo and Ge. They leave out what the glass itself gained, where undoing the defect shows a gain. If the Mo held all the change, its formal valence would be the charge plus 4. An atom's spin or share is that in its Voronoi cell.", "charges_tried": ["+2", "+1", "0", "−1"], "site": "2 of 6", "place_angstrom": [3.12, 9.73, 11.31], "bonds_of_the_Ge_that_was_there_in_r2scan": "O at 1.74, O at 1.75, O at 1.75, O at 1.75 Å", "the_host_cells_atoms_by_number_of_bonds_in_r2scan": {"Ge": {"4": 36}, "O": {"2": 72}}, "structure_before_relaxing_made_from_the_r2scan_host": {"lattice_angstrom": [[11.994, -0.055, -0.457], [-0.064, 13.009, -0.021], [-0.457, 0.013, 11.754]], "positions_angstrom": {"Ge1": [7.3, 2.34, 7.74], "Ge2": [1.09, 11.44, 0.11], "Ge3": [5.47, 3.15, 1.85], "Ge4": [3.83, 7.28, 7.82], "Ge5": [9.53, 8.63, 2.75], "Ge6": [8.11, 8.25, 7.25], "Ge7": [3.83, 7.45, 4.79], "Ge8": [6.72, 4.62, 4.1], "Ge9": [0.98, 6.2, 7.11], "Ge10": [3.81, 0.71, 3.23], "Ge11": [1.48, 1.6, 10.77], "Ge12": [1.47, 12.85, 5.11], "Ge13": [7.43, 9.04, 10.18], "Ge14": [3.67, 4.79, 3.41], "Ge15": [11.74, 3.31, 0.39], "Ge16": [9.01, 2.86, 5.45], "Ge17": [10.55, 12.72, -0.31], "Ge18": [7.4, 6.18, 11.47], "Ge19": [8.37, 11.04, 0.94], "Ge20": [4.8, 7.33, 10.65], "Ge21": [1.98, 1.33, 7.74], "Ge22": [4.63, 1.23, 11.28], "Ge23": [10.37, 5.74, 1.64], "Ge24": [10.98, 8.35, 5.73], "Ge25": [3.99, 10.48, 8.29], "Ge26": [5.05, 0.28, 8.36], "Ge27": [9.55, 2.2, 9.81], "Ge28": [11.16, 3.31, 3.51], "Ge29": [7.72, 5.34, 8.5], "Ge30": [1.89, 3.65, 5.6], "Ge31": [5.19, 11.58, 1.57], "Ge32": [1.78, 9.92, 6.02], "Ge33": [0.87, 13.34, 2.28], "Ge34": [10.55, 4.41, 7.74], "Ge35": [6.94, 7.78, 4.35], "O36": [7.86, 2.24, 9.4], "O37": [2.5, 1.13, 2.12], "O38": [5.7, 6.48, 11.89], "O39": [-1.41, 2.97, 9.07], "O40": [10.24, 8.97, 4.3], "O41": [6.8, 4.12, 2.42], "O42": [7.4, 3.29, 4.96], "O43": [4.49, 12.12, 3.08], "O44": [7.03, 4.07, 7.52], "O45": [4.67, 12.85, 0.51], "O46": [6.0, 2.44, 0.37], "O47": [1.86, 9.96, -0.32], "O48": [9.89, 4.22, 6.12], "O49": [8.22, 7.65, 10.91], "O50": [9.85, 2.27, 4.05], "O51": [0.22, 9.52, 6.7], "O52": [3.33, 0.41, 8.34], "O53": [7.82, 8.27, 2.91], "O54": [1.02, 1.81, 9.09], "O55": [7.39, 8.74, 5.74], "O56": [11.37, 11.22, -0.68], "O57": [2.59, 8.61, 5.21], "O58": [0.21, 3.27, 5.37], "O59": [2.58, 3.56, 4.01], "O60": [3.15, 2.06, 10.89], "O61": [9.46, 5.46, 8.6], "O62": [4.46, 10.11, 1.01], "O63": [5.26, 8.08, 3.99], "O64": [5.27, 11.62, 7.91], "O65": [11.98, 2.78, 2.06], "O66": [4.09, 4.27, 1.8], "O67": [0.99, 0.32, 6.7], "O68": [3.06, 6.42, 3.59], "O69": [5.6, 0.65, 9.97], "O70": [11.61, 5.08, 0.57], "O71": [0.65, 2.89, 11.63], "O72": [2.58, 10.77, 7.31], "O73": [4.51, 8.89, 7.85], "O74": [4.41, 6.71, 6.28], "O75": [2.59, 2.71, 6.87], "O76": [0.31, 13.44, 3.92], "O77": [5.04, 4.74, 4.51], "O78": [6.9, 11.31, 1.81], "O79": [9.74, 2.93, 11.39], "O80": [2.06, 7.32, 7.94], "O81": [3.62, 10.73, 9.97], "O82": [7.93, 9.41, 8.55], "O83": [9.83, 8.08, 7.01], "O84": [5.72, 8.79, 10.31], "O85": [9.55, 10.11, 1.82], "O86": [4.5, 6.4, 9.18], "O87": [2.08, 5.3, 6.12], "O88": [3.26, 7.99, 11.12], "O89": [7.21, 6.86, 7.81], "O90": [7.19, 5.08, 10.13], "O91": [11.65, 13.74, 0.64], "O92": [10.46, 4.89, 3.18], "O93": [1.53, 11.14, 4.8], "O94": [1.25, 11.67, 1.85], "O95": [-2.0, 0.58, 10.39], "O96": [11.81, 6.82, 5.54], "O97": [8.61, 1.74, 6.73], "O98": [5.07, 1.9, 3.04], "O99": [8.75, 5.49, 1.02], "O100": [12.15, 5.08, 7.77], "O101": [1.73, 12.87, -0.7], "O102": [9.11, 12.6, 0.67], "O103": [3.1, 0.61, 4.83], "O104": [7.48, 6.12, 4.56], "O105": [7.74, 10.5, 11.05], "O106": [5.89, 1.41, 7.34], "O107": [10.54, 7.45, 1.95], "Mo108": [3.12, 9.73, 11.31]}}, "gap_in_hse06_ev": 5.3, "gap_in_r2scan_ev": 4.03, "levels": [{"charges": "+2/+1", "above_valence_edge_in_hse06_ev": 1.94, "below_conduction_edge_in_hse06_ev": 3.36, "above_valence_edge_in_r2scan_ev": 1.3}, {"charges": "+1/0", "above_valence_edge_in_hse06_ev": 3.6, "below_conduction_edge_in_hse06_ev": 1.7, "above_valence_edge_in_r2scan_ev": 2.88}, {"charges": "0/−1", "above_valence_edge_in_hse06_ev": 4.2, "below_conduction_edge_in_hse06_ev": 1.1, "above_valence_edge_in_r2scan_ev": 3.04, "notes_on_hse06": ["Here a carrier lies mainly on the film's atoms beyond the defect's first neighbours at charge −1, in a trap that the film has anyway or that the defect made."]}], "vertical_levels": [{"from_charge": "+2", "to_charge": "+1", "above_valence_edge_in_hse06_ev": 3.21, "below_conduction_edge_in_hse06_ev": 2.09}, {"from_charge": "+1", "to_charge": "+2", "above_valence_edge_in_hse06_ev": 0.66, "below_conduction_edge_in_hse06_ev": 4.65}, {"from_charge": "+1", "to_charge": "0", "above_valence_edge_in_hse06_ev": 4.73, "below_conduction_edge_in_hse06_ev": 0.57}, {"from_charge": "0", "to_charge": "+1", "above_valence_edge_in_hse06_ev": 2.45, "below_conduction_edge_in_hse06_ev": 2.85}], "u_by_charge_in_hse06_ev": {"+1": 1.66}, "states_in_hse06": [{"charge": "+2", "unpaired_electrons": 0, "lowest_of_the_charges_tried_at_fermi_levels": "below 1.94 eV", "formation_energy_in_r2scan_ev": -3.51, "correction_included_in_hse06_ev": 1.29, "bonds_of_the_added_Mo": "O at 1.75, O at 1.76, O at 1.76, O at 1.80, O at 2.41 Å", "unpaired_electrons_tried_in_either_method": [0], "starts": {"HSE06": 1, "r²SCAN": 7}, "largest_force_ev_per_angstrom": 0.024, "relaxed_positions_of_atoms_that_moved_over_0.15_angstrom": {"Ge2": [1.15, 11.61, 0.21], "Ge6": [7.99, 8.35, 7.36], "Ge13": [7.18, 9.04, 10.32], "Ge19": [8.42, 10.98, 1.07], "Ge20": [4.74, 7.05, 10.69], "Ge24": [10.87, 8.43, 5.9], "Ge25": [4.05, 10.46, 8.08], "Ge28": [11.17, 3.14, 3.47], "Ge31": [5.41, 11.79, 1.73], "Ge33": [0.8, 13.5, 2.29], "O38": [5.66, 6.24, 11.9], "O45": [4.91, 12.81, 0.44], "O47": [2.16, 10.11, -0.06], "O49": [8.0, 7.65, 10.99], "O56": [11.52, 11.18, -0.76], "O58": [0.24, 3.11, 5.29], "O62": [4.74, 10.21, 0.99], "O65": [11.94, 2.58, 1.98], "O78": [7.04, 11.4, 2.07], "O81": [3.62, 10.55, 9.88], "O82": [7.57, 9.44, 8.69], "O83": [9.72, 8.42, 7.2], "O84": [5.43, 8.69, 10.56], "O86": [4.36, 6.32, 9.18], "O87": [1.9, 5.35, 6.02], "O88": [3.23, 7.86, 11.32], "O91": [11.74, 13.64, 0.43], "O92": [10.5, 4.73, 3.15], "O95": [-2.13, 0.46, 10.33], "O96": [11.58, 6.84, 5.81], "O101": [1.93, 12.86, -0.72], "O102": [9.22, 12.46, 0.67], "O105": [7.38, 10.45, 11.28], "O107": [10.53, 7.34, 2.06], "Mo108": [3.36, 9.65, 11.36]}}, {"charge": "+1", "unpaired_electrons": 1, "carriers": "on or beside the defect", "lowest_of_the_charges_tried_at_fermi_levels": "above 1.94 eV and below 3.60 eV", "formation_energy_in_r2scan_ev": -2.22, "correction_included_in_hse06_ev": 0.38, "bonds_of_the_added_Mo": "O at 1.81, O at 1.81, O at 1.85, O at 1.87, O at 2.28 Å", "atoms_with_most_spin": [{"atom": "Mo108", "spin": 0.76}], "unpaired_electrons_tried_in_either_method": [1], "starts": {"HSE06": 1, "r²SCAN": 8}, "largest_force_ev_per_angstrom": 0.017, "relaxed_positions_of_atoms_that_moved_over_0.15_angstrom": {"Ge6": [7.98, 8.37, 7.35], "Ge13": [7.14, 9.06, 10.31], "Ge20": [4.67, 7.06, 10.69], "Ge24": [10.88, 8.46, 5.9], "Ge25": [4.02, 10.48, 8.08], "Ge31": [5.35, 11.68, 1.74], "O38": [5.65, 6.23, 11.84], "O45": [4.83, 12.7, 0.44], "O47": [2.14, 10.03, -0.12], "O49": [7.97, 7.67, 10.94], "O56": [11.51, 11.18, -0.72], "O62": [4.68, 10.12, 1.15], "O72": [2.67, 10.8, 7.08], "O78": [7.03, 11.45, 2.05], "O81": [3.5, 10.55, 9.77], "O82": [7.54, 9.45, 8.67], "O83": [9.71, 8.49, 7.19], "O84": [5.39, 8.72, 10.56], "O87": [1.89, 5.39, 5.98], "O88": [3.18, 7.79, 11.29], "O93": [1.37, 11.18, 4.76], "O96": [11.56, 6.86, 5.85], "O100": [12.22, 4.95, 7.76], "O105": [7.35, 10.47, 11.27], "Mo108": [3.46, 9.65, 11.34]}}, {"charge": "0", "unpaired_electrons": 2, "carriers": "on or beside the defect", "lowest_of_the_charges_tried_at_fermi_levels": "above 3.60 eV and below 4.20 eV", "formation_energy_in_r2scan_ev": 0.66, "bonds_of_the_added_Mo": "O at 1.89, O at 1.89, O at 1.92, O at 1.93, O at 2.32 Å", "atoms_with_most_spin": [{"atom": "Mo108", "spin": 1.54}, {"atom": "O47", "spin": 0.11, "from_the_added_atom_angstrom": 1.9, "bonds": "Ge at 1.70, Mo at 1.93 Å"}], "unpaired_electrons_tried_in_either_method": [0, 2], "starts": {"HSE06": 1, "r²SCAN": 10}, "largest_force_ev_per_angstrom": 0.016, "relaxed_positions_of_atoms_that_moved_over_0.15_angstrom": {"Ge6": [8.0, 8.37, 7.37], "Ge13": [7.14, 9.02, 10.33], "Ge20": [4.66, 7.01, 10.68], "Ge24": [10.92, 8.47, 5.9], "Ge31": [5.33, 11.63, 1.72], "O38": [5.67, 6.16, 11.81], "O47": [2.02, 9.93, -0.14], "O49": [8.01, 7.64, 10.94], "O61": [9.58, 5.52, 8.46], "O62": [4.83, 10.09, 1.1], "O72": [2.75, 10.82, 7.01], "O78": [7.05, 11.54, 2.05], "O81": [3.4, 10.62, 9.76], "O82": [7.58, 9.43, 8.69], "O83": [9.73, 8.51, 7.18], "O84": [5.42, 8.64, 10.52], "O87": [1.9, 5.39, 5.97], "O88": [3.16, 7.65, 11.27], "O90": [7.42, 5.0, 10.1], "O93": [1.36, 11.18, 4.75], "O96": [11.58, 6.86, 5.86], "O100": [12.24, 4.93, 7.74], "O105": [7.37, 10.43, 11.28], "Mo108": [3.43, 9.55, 11.31]}}, {"charge": "−1", "unpaired_electrons": 1, "carriers": "some trapped elsewhere in the film", "lowest_of_the_charges_tried_at_fermi_levels": "above 4.20 eV", "formation_energy_in_r2scan_ev": 3.7, "correction_included_in_hse06_ev": 0.25, "bonds_of_the_added_Mo": "O at 1.71, O at 1.91, O at 1.93, O at 1.93, O at 1.96 Å", "atoms_with_most_spin": [{"atom": "Mo108", "spin": 0.78}], "trapped_pairs": [{"what": "a pair of electrons", "mainly_on": [{"atom": "Ge20", "share": 0.51, "from_the_added_atom_angstrom": 3.6, "bonds": "O at 1.87, O at 1.89, O at 2.09 Å"}, {"atom": "O86", "share": 0.16, "from_the_added_atom_angstrom": 3.8, "bonds": "Ge at 1.71, Ge at 1.89 Å"}, {"atom": "O38", "share": 0.14, "from_the_added_atom_angstrom": 3.7, "bonds": "Ge at 1.72, Ge at 1.87 Å"}]}], "other_minima": [{"uncorrected_energy_over_this_in_hse06_ev": 1.67, "unpaired_electrons": 1, "carriers": "some spread over the cell"}], "unpaired_electrons_tried_in_either_method": [1, 3], "starts": {"HSE06": 2, "r²SCAN": 11}, "largest_force_ev_per_angstrom": 0.021, "relaxed_positions_of_atoms_that_moved_over_0.15_angstrom": {"Ge2": [1.37, 11.47, 0.24], "Ge6": [8.01, 8.36, 7.32], "Ge13": [7.0, 9.23, 10.21], "Ge17": [10.76, 12.64, -0.34], "Ge18": [7.06, 6.23, 11.42], "Ge20": [3.91, 5.84, 10.8], "Ge23": [10.2, 5.76, 1.56], "Ge24": [10.92, 8.46, 5.87], "Ge25": [3.95, 10.39, 8.13], "Ge32": [1.74, 9.94, 5.87], "O36": [7.89, 2.04, 9.38], "O38": [5.4, 6.26, 11.83], "O47": [2.38, 10.12, 0.13], "O49": [7.7, 7.77, 10.87], "O56": [11.66, 11.19, -0.67], "O57": [2.45, 8.59, 5.02], "O62": [4.96, 10.01, 0.96], "O70": [11.45, 5.1, 0.5], "O72": [2.81, 10.85, 6.88], "O73": [4.49, 8.83, 7.61], "O74": [4.25, 6.64, 6.2], "O75": [2.46, 2.78, 6.84], "O76": [0.34, 13.6, 3.93], "O78": [7.06, 11.61, 1.89], "O81": [3.04, 10.41, 9.6], "O82": [7.6, 9.47, 8.58], "O83": [9.74, 8.47, 7.15], "O84": [5.28, 9.37, 10.21], "O87": [1.87, 5.38, 6.0], "O88": [3.15, 7.76, 11.1], "O92": [10.28, 4.84, 3.06], "O93": [1.25, 11.16, 4.74], "O94": [1.29, 11.79, 1.96], "O95": [-1.87, 0.49, 10.36], "O96": [11.59, 6.85, 5.83], "O99": [8.59, 5.67, 0.93], "O101": [1.84, 12.95, -0.62], "O102": [9.34, 12.55, 0.64], "Mo108": [3.56, 9.42, 11.15]}}]}